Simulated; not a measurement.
{"formula": "Sc6C2AsS3", "space_group": "C2/m", "property": "Bader charges", "method": {"name": "r²SCAN, with Bader's analysis of the density", "program": "our DFT code", "known_error": "In our tests on over 100 crystals, our DFT code's and VASP's mean charges of an element differed by 0.01 e in the median, and by about 0.3 e at most, in perchlorates, where our DFT code's match a calculation with all the electrons."}, "notes": ["Sites are numbered by element in the order of the structure's list, and are given only where an element's atoms differ by 0.05 e or more.", "A Bader charge is not an oxidation state: in a salt it's usually smaller, and in an alloy it also counts how the atoms share the space.", "Our own script averages the atoms' charges, and gives any maximum of the density on a bond between two like atoms of a non-metal or metalloid to those atoms.", "Electrons between the atoms, as in an electride, count as an atom's unless the density has a maximum there."], "values": {"mean_charges_e": {"Sc": 1.73, "C": -2.21, "As": -1.67, "S": -1.44}, "charges_of_unlike_sites_e": {"Sc1": 1.75, "Sc2": 1.75, "Sc3": 1.69}, "mean_basin_volumes_Å3": {"Sc": 10.2, "C": 19.1, "As": 26.2, "S": 24.6}}, "structure": {"cell": {"a": 15.78, "b": 3.558, "c": 7.314, "beta": 103.96}, "sites": [["Sc", "4i", 0.1722, 0, 0.1239], ["Sc", "4i", 0.1784, 0, 0.5631], ["Sc", "4i", 0.4806, 0, 0.7353], ["C", "4i", 0.3297, 0, 0.6604], ["As", "2a", 0, 0, 0], ["S", "2c", 0, 0, 0.5], ["S", "4i", 0.3367, 0, 0.1677]], "relaxed_in": "r²SCAN", "starting_structure": "a calculated one from the Alexandria database"}, "ground_state": {"method": "r²SCAN", "program": "our DFT code", "energy_above_hull_meV_per_atom": 40, "magnetic_order": "none"}, "run_times": {"this_property": ["Our DFT code, r²SCAN single point with Bader charges (12 atoms, 525 k-points): 17 s on 16 vCPUs (AMD EPYC)."]}}